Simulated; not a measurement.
{"formula": "ScTi5In2", "space_group": "Amm2", "property": "orbital make-up of the electronic states", "method": {"name": "r²SCAN, with Löwdin's projections of the states", "program": "our DFT code", "known_error": "In our tests on 61 crystals, our DFT code and VASP agreed within 0.05 eV on a centre and 1 point on a share nine times in ten, but another choice of orbitals often changes a share by 10 to 60% of itself, and typically moves a centre by 0.1 eV, or by 0.3 for an early metal's d and 0.7 for a metal's p."}, "notes": ["Our DFT code projects the states on free atoms' orbitals, made orthogonal by Löwdin's method, and our own script averages over energy, so counts and shares are approximate.", "A shell's centre is the mean energy of the middle 80% of its filled states, over all its element's atoms, and its marks are the means around their 10% and 90% points. Its count includes its share of the bonds, so a formally empty shell has one too.", "Energies are from the Fermi level, and states are counted down to −17 eV. A shell may have gaps between its marks, so its centre is a mean and needn't be a level. Weight in a distant band can pull a mark far out, and the centre too.", "Densities of states are of both spins, and are converged to about 5%, except beside narrow peaks and in dips. Those at the Fermi level are averaged over about 0.1 eV, so beside a steep edge they take in its tail.", "The rest of the states lies in shells that aren't named, such as most elements' outer s, or in no orbital, as between the atoms. Most metals' empty p shells aren't projected on, so their neighbours' counts and shares take in part of that weight.", "The d shell of Sc is wide enough to take in part of the neighbours' states, so its weight in the filled states and at the Fermi level can be too high.", "These states are calculated without spin–orbit coupling, which would split In 5p.", "The remaining notes are on the crystal's structure and ground state.", "r²SCAN can give a metal moments that are too large, or that the real one lacks, and can choose the wrong order."], "values": {"filled_shells": {"Sc 3d": {"electrons_per_atom": 1.9, "centre_eV": -1.62, "lower_mark_eV": -4.2, "upper_mark_eV": -0.4}, "Ti 3d": {"electrons_per_atom": 2.9, "centre_eV": -1.46, "lower_mark_eV": -3.1, "upper_mark_eV": -0.4}, "In 5s": {"electrons_per_atom": 1.2, "centre_eV": -6.29, "lower_mark_eV": -7.5, "upper_mark_eV": -3.6}, "In 5p": {"electrons_per_atom": 2.9, "centre_eV": -2.32, "lower_mark_eV": -4.4, "upper_mark_eV": -0.9}}, "states_at_the_fermi_level_per_eV_per_atom": 0.6, "mean_states_per_eV_per_atom_in_ranges_from_the_fermi_level": {"−1.5 to 0 eV": 0.93, "−0.3 to 0 eV": 0.52, "0 to 0.3 eV": 0.96, "0 to 1.5 eV": 1.18}, "shares_at_the_fermi_level_percent": {"Ti 3d": 72, "Sc 3d": 14, "In 5p": 6, "the rest": 7}, "states_at_the_fermi_level_per_eV_per_atom_of_its_element": {"Sc 3d": 0.66, "Ti 3d": 0.7, "In 5s": 0.006, "In 5p": 0.15}}, "structure": {"cell": {"a": 4.876, "b": 5.913, "c": 10.791}, "sites": [["Sc", "2a", 0, 0, 0], ["Ti", "2b", 0.5, 0, 0.3562], ["Ti", "4d", 0, 0.237, 0.2518], ["Ti", "4e", 0.5, 0.2594, 0.611], ["In", "2a", 0, 0, 0.5122], ["In", "2b", 0.5, 0, 0.8462]], "relaxed_in": "r²SCAN", "starting_structure": "a calculated one from the Open Quantum Materials Database"}, "ground_state": {"method": "r²SCAN", "program": "our DFT code", "energy_above_hull_meV_per_atom": 39, "magnetic_order": "ferromagnetic"}, "notes_on_the_results": {"notes": ["Within 1.5 eV of the Fermi level the density of states, per eV and atom and averaged over about 0.1 eV, is highest (1.70) at the upper end of that range. Within 1.5 eV of the Fermi level it is lowest (0.49) at −0.10 eV.", "The remaining notes are on the crystal's structure and ground state.", "The search of magnetic orders also led to another form, with space group Pm and 19.34 Å³ per atom, which is 8 meV per atom lower, and which the energy above the hull doesn't count."]}, "run_times": {"this_property": ["Our DFT code, r²SCAN single point with density of states (8 atoms, 7×7×7 k-mesh, 2,366-point k-mesh for the density of states, spin-polarised): 48 s on 16 vCPUs (AMD EPYC)."]}}